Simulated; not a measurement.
{"formula": "Ba2AgBi", "space_group": "Fm-3m", "property": "Seebeck coefficient against doping and temperature", "of": {"carriers": "holes"}, "method": {"name": "Boltzmann equation at a constant relaxation time, on HSE06's bands with spin–orbit coupling, as our own script fitted them to its levels and r²SCAN's", "program": "The DFT code and BoltzTraP2 26.3.1", "known_error": "In our tests on 16 doped crystals with gaps under 1 eV in r²SCAN, it missed 66 measured coefficients by 20 μV/K in the median, and nine in ten by under 70."}, "notes": ["BoltzTraP2 interpolated the bands from 274 k-points that symmetry leaves distinct, and misses further points near the edges by about 1 meV.", "The undoped values hang on the gap, and the coefficient above all on the assumption that electrons and holes have the same relaxation time.", "Each mass is that of one parabolic band with as many holes and the same conductivity or Seebeck coefficient. Those are of the holes alone, and count the undoped crystal's own among them.", "While one sign of carrier conducts, the coefficient depends on how the relaxation time changes with energy, and not on its length. The second set of values has scattering in proportion to the density of states, which in doped crystals missed measurements by more, nearly always falling short, and sometimes had the wrong sign.", "Doping only moves the Fermi level in the static crystal's bands, which is crude at 10²¹ per cm³. Phonon drag and polarons are left out, and whether the crystal can be so doped or so heated isn't calculated."], "caution": "Some of these results are doubtful; see the notes after them.", "structure": {"cell": {"a": 8.346}, "sites": [["Ba", "8c", 0.25, 0.25, 0.25], ["Ag", "4a", 0, 0, 0], ["Bi", "4b", 0.5, 0.5, 0.5]], "relaxed_in": "r²SCAN+rVV10", "starting_structure": "a calculated one from the Alexandria database"}, "values": {"net_doping_per_cm3": [1e+18, 1e+19, 1e+20, 1e+21], "seebeck_coefficient_microvolt_per_K": {"300 K": [388, 280, 107, 45], "600 K": [-14, 152, 187, 79], "900 K": [-17, 23, 195, 103]}, "seebeck_coefficient_with_scattering_by_density_of_states_microvolt_per_K": {"300 K": [333, 240, 69, 16], "600 K": [-45, 94, 124, 36], "900 K": [-46, -19, 116, 60]}, "conductivity_over_relaxation_time_1e18_per_ohm_m_s": {"300 K": [0.19, 1.6, 14, 100], "600 K": [2.1, 2.5, 13, 98], "900 K": [7.4, 7.4, 13, 94]}, "undoped_seebeck_coefficient_microvolt_per_K": {"300 K": -49, "600 K": -37, "900 K": -21}, "undoped_seebeck_coefficient_with_scattering_by_density_of_states_microvolt_per_K": {"300 K": -101, "600 K": -62, "900 K": -49}, "undoped_conductivity_over_relaxation_time_1e18_per_ohm_m_s": {"300 K": 0.096, "600 K": 2.1, "900 K": 7.5}, "undoped_carriers_of_each_sign_per_cm3": {"300 K": 2.7e+17, "600 K": 6.9e+18, "900 K": 2.8e+19}, "fermi_level_below_the_valence_band_top_eV": {"300 K": [-0.08, -0.02, 0.07, 0.3], "600 K": [-0.12, -0.08, 0.04, 0.29], "900 K": [-0.12, -0.11, -0.01, 0.27]}, "conductivity_mass_in_electron_masses": {"300 K": [0.17, 0.18, 0.2, 0.28], "600 K": [0.2, 0.21, 0.22, 0.29], "900 K": [0.24, 0.24, 0.24, 0.3]}, "seebeck_mass_in_electron_masses": {"300 K": [0.89, 0.88, 0.84, 1.5], "600 K": [0.92, 0.92, 0.95, 1.4], "900 K": [1.0, 1.0, 1.1, 1.2]}, "highest_power_factor_over_relaxation_time_1e10_W_per_m_K2_s": {"300 K": 20, "600 K": 61, "900 K": 100}, "doping_at_that_power_factor_per_cm3": {"300 K": 1e+21, "600 K": 8e+20, "900 K": 7e+20}, "seebeck_coefficient_at_that_power_factor_microvolt_per_K": {"300 K": 45, "600 K": 86, "900 K": 124}, "with_a_coefficient_of_at_least_100_microvolt_per_K": {"highest_power_factor_over_relaxation_time_1e10_W_per_m_K2_s": {"300 K": 18, "600 K": 59}, "doping_at_that_power_factor_per_cm3": {"300 K": 5e+19, "600 K": 5e+20}, "seebeck_coefficient_at_that_power_factor_microvolt_per_K": {"300 K": 156, "600 K": 101}}, "gap_of_these_bands_eV": 0.23}, "ground_state": {"method": "r²SCAN+rVV10", "program": "dft", "energy_above_hull_meV_per_atom": 48, "magnetic_order": "none"}, "notes_on_the_results": {"notes": ["The bands are r²SCAN's, corrected by a fit to HSE06's own levels at 45 k-points. Near the edges the fit misses a point that is left out of it by about 2 meV, on average.", "The bands have a gap of 0.23 eV, against a gap of 0.23 eV in r²SCAN with spin–orbit coupling.", "Within 0.3 eV of their top, the valence bands have maxima at a point near k = (0.4, 0.4, 0.4) (8 valleys). Here k is in the reciprocal axes of the conventional cell. Valleys with a barrier of under 15 meV between them count as one.", "The undoped crystal's own electrons and holes change the coefficient by 10 μV/K or more up to 10¹⁸ per cm³ at 300 K, up to 10¹⁹ at 600 K and up to 10²⁰ at 900 K, and the second set's often at heavier doping and lower temperature too. Those values, of which some even have their sign reversed, hang on the gap, and on giving electrons and holes the same relaxation time.", "The highest power factor is sought among the dopings of 10¹⁷ to 10²¹ per cm³ that give the coefficient the carriers' own sign, and leave the Fermi level within 0.5 eV of the gap. At 300 K it is still rising at one of those limits. At 300 and 600 K its coefficient is under 100 μV/K in size, so the carriers' own conduction of heat would leave a poor thermoelectric.", "The remaining notes are on the crystal's structure and ground state.", "In r²SCAN+rVV10, a gap as narrow as this crystal's is often half the real one, or less."]}, "run_times": {"this_property": ["r²SCAN single point, 2 runs (4 atoms): 5 s (4×4×4 k-mesh) and 7 s (7×7×7 k-mesh) on 4 vCPUs (AMD EPYC).", "r²SCAN single point with band energies, 3 runs (4 atoms, 6×6×6 k-mesh): from 6 s (bands at 20 k-points) to 9 s (bands at 49 k-points) on 4 vCPUs (AMD EPYC), summing to 21 s.", "r²SCAN+SOC single point with band energies, 2 runs (4 atoms, 5×5×5 k-mesh): 12 s (bands at 8 k-points) and 17 s (bands at 20 k-points) on 4 vCPUs (Intel Xeon).", "r²SCAN+SOC single point with band energies, 3 runs (4 atoms, 5×5×5 k-mesh): from 15 s (bands at 63 k-points) to 19 s (bands at 123 k-points) on 16 vCPUs (Intel Xeon), summing to 49 s.", "Gaussian-process model of a hybrid's correction to the bands, 3 runs: 2 s each on 4 vCPUs (AMD EPYC), summing to 6 s.", "HSE06+SOC single point with band energies, 2 runs (4 atoms, 4×4×4 k-mesh, light settings): 66 s (bands at 21 k-points) and 80 s (bands at 16 k-points) on 16 vCPUs (Intel Xeon).", "BoltzTraP2, band interpolation and Boltzmann transport (4 atoms, 4 bands, 274 irreducible k-points): 8 s on 4 vCPUs (AMD EPYC).", "BoltzTraP2, band interpolation and search for valleys (4 atoms, 4 bands, 274 irreducible k-points): 8 s on 4 vCPUs (AMD EPYC).", "Together these used 58 vCPU-minutes."]}}